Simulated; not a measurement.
{"series": "The residual resistivity of NiAl (CsCl type) with Sb on sites of Al", "what_changes": "their number", "about": "These values are gathered from the members' own records, and the series may have further members that aren't given here. A pair of members is compared in the methods that have both. The methods disagree on it if two put it in opposite orders, each by more than any stated margin, and it's otherwise too close to tell if one is within that margin. Signs are counted likewise. A percentage is null where the mean size is within the margin. Agreement between methods doesn't show that they're right.", "quantities": [{"quantity": "the residual resistivity, in µΩ·cm", "methods_and_checks": ["The Kubo–Greenwood formula on plane-wave DFT in VASP, with our own extrapolation from an added scattering rate η to none, in three random supercells of about 200 sites, with their atoms at rest after relaxations by a learned potential and then PBEsol. The cells' scatter leaves a value unsure by several per cent or more, in all the methods alike, so close members' order is unsure. We didn't calculate whether a crystal would hold so much disorder. We compared about 680 of our results with about 3 defects for each 100 sites, in PBEsol, with the dilute limit by another method and program, which they needn't match exactly. In hosts with ample carriers, about 530 defects with no spin gave a median of 0.99 times that limit, with four fifths between 0.78 and 1.22 times, and all between 0.3 and 2.5. Another 70 weak scatterers, whose limit is under 5 µΩ·cm, gave 0.8 to 2.3 times, and 34 that were run with spin 0.2 to 1.9. In semimetals and other hosts with few carriers, 46 gave 0.1 to 3.3 times. That leaves out the cases that we call unresolved and ten whose guests lay in another place, and no larger amount was compared. The functionals share these errors, so their spread is no bound on them. This method narrowly passed its lab check on crystals. r²SCAN (or PBEsol, for three with moments) was off by a factor of 1.32 on average, where our limit for passing is 1.35, against the measured residual resistivities of 21 crystals with 2 to 26% of vacancies or solutes. It gave 0.6 to 1.3 times the measured value, but 3.5 times for one nitride whose perfect crystal is unstable. It put in the right order all ten pairs that differ only in amount, and whose measured values differ by over 20%. None had interstitials or exchanged atoms, and none was of NiAl, TiN, Ru, Mo, Rh or Ir."], "members": [{"member": "2.8 for each 100 of all its sites, which is 6% of its Al sites", "r²SCAN": 5.3, "PBEsol": 5.3, "LDA": 5.3}, {"member": "11.8 for each 100 of all its sites, which is 24% of its Al sites", "note": "A cell changed its shape by 3%, which a film's surroundings might not allow.", "r²SCAN": 32.8, "PBEsol": 33.3, "LDA": 33.4}], "agreement": {"margin": 2.0, "all methods": {"on_each_member's_sign": {"agree": 2, "disagree": 0}, "on_each_pair's_order": {"agree": 1, "disagree": 0}}, "PBEsol against r²SCAN": {"on_each_member's_sign": {"agree": 2, "disagree": 0}, "on_each_pair's_order": {"agree": 1, "disagree": 0}, "mean_difference": 0.25, "mean_absolute_difference_as_percent_of_the_mean_size": 1.3, "mean_absolute_difference_in_changes_between_members_as_percent_of_their_mean_size": 1.8}, "LDA against r²SCAN": {"on_each_member's_sign": {"agree": 2, "disagree": 0}, "on_each_pair's_order": {"agree": 1, "disagree": 0}, "mean_difference": 0.3, "mean_absolute_difference_as_percent_of_the_mean_size": 1.6, "mean_absolute_difference_in_changes_between_members_as_percent_of_their_mean_size": 2.2}}}]}